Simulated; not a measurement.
{"formula": "CuInF6", "space_group": "R-3", "property": "magnetic ordering temperature, exchange couplings and magnons", "method": {"name": "r²SCAN fit to collinear orders' energies, with a classical Monte Carlo", "program": "The DFT code and UppASD 6.0.2", "known_error": "Our tests had too few crystals with such spins to give its error."}, "notes": ["The couplings are from the energies of collinear orders, with the relaxed crystal held. 18 runs were made, in cells of up to 32 atoms. The k-meshes have 24 to 60 points.", "The Curie–Weiss temperature is much rougher than an ordering temperature, and can have the wrong sign where couplings compete.", "With the same couplings, quantum spins S would have mean-field and Curie–Weiss temperatures (S + 1)/S times as large as these classical ones.", "The remaining notes are on the crystal's structure and ground state.", "r²SCAN can choose the wrong magnetic order, or give one to a crystal that really has none."], "caution": "Some of these results are doubtful; see the notes after them.", "values": {"neel_temperature_K": null}, "structure": {"cell": {"a": 5.01, "c": 13.77}, "sites": [["Cu", "3a", 0, 0, 0], ["In", "3b", 0, 0, 0.5], ["F", "18f", 0.0216, 0.3663, 0.7462]], "relaxed_in": "r²SCAN", "starting_structure": "a calculated one, made by putting other elements into a structure from the Materials Project or the Crystallography Open Database and relaxing it with the learned potential PET-OMat"}, "ground_state": {"method": "r²SCAN", "program": "dft", "energy_above_hull_meV_per_atom": 9, "magnetic_order": "antiferromagnetic"}, "notes_on_the_results": {"notes": ["This fit gave KCuF₃ five times its measured temperature, so with spins on Cu none of the figures below is given as a value.", "They are fitted to E = −Σ J e·e over pairs of unit vectors, so a positive J favours parallel spins. There are 6 couplings, out to 8.9 Å, which take in those of longer bonds. Of the couplings, 1 is too small to tell from none, and taken as none. The fit misses the energies by 0.00 meV per spin, where those energies span 4.0 meV per spin. The spins are Cu 2.0 μB, by the orders' net moments.", "The chief couplings in meV, each with the first atom's number of such neighbours and how their spins lie: Cu–Cu +0.09 (6 at 5.01 Å, parallel), −0.51 (6 at 5.43 Å, opposed), −0.16 (6 at 7.39 Å, opposed), −0.01 (6 at 8.68 Å, parallel), 0.00 (6 at 8.92 Å, opposed).", "All of one atom's couplings add up to: Cu +4.48 meV. In such a sum each counts as positive where it favours this order. In the model, parallel spins lie 4.0 meV per spin above this order, with the structure held.", "In the model this order is stable against every small turn, so no spiral, canting or other order lies lower.", "In a classical Monte Carlo (UppASD) it orders at 14 K, against 17 K in mean field. The Curie–Weiss temperature is −14 K.", "Magnons, by UppASD's linear spin-wave theory without anisotropy: their band is 4.8 meV wide, and long waves travel at 2.8 km/s in the fastest direction and 1.8 in the slowest.", "The remaining notes are on the crystal's structure and ground state.", "Without a U, the gap in r²SCAN of a compound with moments on an open d shell can be several times too narrow."]}, "run_times": {"this_property": ["r²SCAN single point, 2 runs (16 atoms, 49 k-points, spin-polarised): 7 to 9 s each on 4 vCPUs (AMD EPYC).", "r²SCAN single point, 16 runs (spin-polarised): from 6 s (16 atoms, 54 k-points) to 16 s (32 atoms, 24 k-points) on 16 vCPUs, summing to 3.1 min.", "UppASD, classical Heisenberg Monte Carlo temperature scan with the model's ground state and spin waves (2 spins and 30 couplings per cell, supercells of some thousands of spins): 16 s on 16 vCPUs (Intel Xeon).", "Together these used 54 vCPU-minutes."]}}